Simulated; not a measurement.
{"formula": "YHfNi2As2", "space_group": "P6_3/mmc", "property": "optical response and colour of a metal", "method": {"name": "r²SCAN", "program": "dft", "known_error": "In our tests on 21 metals, its reflectance near 633 nm missed the measured one by 4 percentage points in the median, but by 19 to 28 in copper, TiN and AuAl₂, and in an earlier test by 38 in VN."}, "notes": ["The spectrum is that of independent particles, without local fields or spin–orbit coupling. The free electrons' damping isn't calculated, but taken as 0.1 eV. The transitions between bands are smeared by 0.1 eV, and their lifetimes, which would smooth peaks and dips, are left out.", "A reflectance is a flat surface's at normal incidence, and the colour is that of its mirror reflection in daylight. They and ε are means over polarisations. The film is free-standing and has that mean ε, and the sunlight is AM1.5G. The sphere is far smaller than the wavelength, and a value for a range is a mean over photon energy.", "The lowest plasmon is taken as the first energy at which ε₁ rises through zero with an ε₂ under 2, or under 5 if that zero is sharp. The strongest peak of energy loss can lie far higher. Over 8 eV ε₁ often grazes zero, so the plasmon can be many eV wide, and another zero could have counted. Its energy hasn't been tested against measurement."], "structure": {"cell": {"a": 3.959, "c": 14.895}, "sites": [["Y", "2a", 0, 0, 0], ["Hf", "2b", 0, 0, 0.25], ["Ni", "4f", "1/3", "2/3", 0.1587], ["As", "4f", "1/3", "2/3", 0.6229]], "relaxed_in": "r²SCAN", "starting_structure": "a calculated one from the Open Quantum Materials Database"}, "values": {"unscreened_plasma_energy_of_free_electrons_eV": 3.05, "least_unscreened_plasma_energy_over_polarisations_eV": 2.9, "polarisation_of_plasmon_and_onset": "along c", "lowest_plasmon_eV": 17.45, "interband_onset_eV": null, "reflectance_percent": {"450 nm": 42, "550 nm": 42, "633 nm": 42, "650 nm": 42}, "permittivity_at_633_nm": {"ε1": 9.9, "ε2": 13}, "interband_ε2": {"0.5 eV": 14, "0.75 eV": 15, "1 eV": 15, "1.25 eV": 17, "1.5 eV": 15, "2 eV": 13, "3 eV": 12, "5 eV": 11}, "colour_CIELAB": {"L*": 71, "a*": 1, "b*": 0, "C*": 1}, "sunlight_absorbed_by_an_opaque_piece_percent": 56, "daylight_through_a_10_nm_film_percent": 30, "width_of_hyperbolic_range_eV": 0.0, "absorption_of_a_small_sphere_in_water_um2_per_um3": {"400 to 700 nm": 12, "700 to 1350 nm": 5.9}, "mean_interband_ε2_from_800_to_2500_nm": 15}, "ground_state": {"method": "r²SCAN", "program": "dft", "energy_above_hull_meV_per_atom": 0, "magnetic_order": "none"}, "notes_on_the_results": {"notes": ["The free electrons' plasma energy is 3.05 eV (2.9 across c and 3.3 along c). The plasmon is given for light polarised along c, where the crystal conducts best. That polarisation's ε₁ first rises through zero at 0.71 eV, but with an ε₂ of 10 that is too damped to count as a plasmon. The lowest zero that is sharp, or has little loss, is the plasmon at 17.45 eV.", "For light polarised along c, the ε₂ of the transitions between bands is already over 1 at 0.3 eV, the lowest energy that is looked at, so no onset is given. A clear window, in which it stays under 1 just above the plasmon, is looked for only where the plasmon lies under 5 eV.", "The absorption of a small sphere of it in water has no strong, clear peak between 0.5 and 5 eV, but rises to 39 μm² per μm³ by 5 eV. The sphere's plasmon needs ε₁ near −3.5 and a small ε₂.", "From 5.43 eV to 5.97 eV, ε₁ is negative for one polarisation and positive for another, and that is the widest of several such stretches. But to count as hyperbolic it has to be larger in size than ε₂ in both, and no such range is 0.05 eV wide. Within that stretch it comes nearest at 5.60 eV, where ε is −1.7 + 11i across c and 2.8 + 8.6i along c."]}, "run_times": {"this_property": ["r²SCAN single point with independent-particle optics (12 atoms, 363 k-points, 205 bands, k·p interpolation between the k-points): 2.6 min on 4 vCPUs (AMD EPYC)."]}}